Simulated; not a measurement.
{"formula": "EuCrPoO6", "space_group": "P-31c", "property": "electric field gradients and quadrupole couplings", "method": {"name": "r²SCAN", "program": "dft", "known_error": "In our tests on 74 crystals, none a known magnet or with a U, 83 quadrupole couplings lay typically 10% from the measured ones, but small ones can be far off, and in four salts with nearly degenerate d orbitals Fe's Mössbauer splittings were mostly 1.6 to 3 times too large."}, "notes": ["The gradients are for atoms at rest. Vzz is the tensor's principal value of largest size. A coupling is the size of eQVzz/h, for the isotope's tabulated quadrupole moment Q (Stone, IAEA, INDC(NDS)-0833, 2021).", "Spin–orbit coupling is left out, which can move the gradients at and beside Eu and Po. In our tests it moved some heavy elements' by next to nothing, and Bi's in Bi₂Se₃ by over half.", "We haven't compared a gradient at Po with measurement, so the known error doesn't cover it.", "The remaining notes are on the crystal's structure and ground state.", "Nearly all the compounds of Po from which the hull is built are copies of like elements' compounds, so a missing competing phase is likelier than usual.", "r²SCAN can make the volume of a compound of divalent Eu 5% too small. It also binds trivalent Eu too weakly, by about 0.6 eV for each Eu atom beyond its usual error, in our test against measurement.", "The ground state's band edges weren't searched for again with spin–orbit coupling, so its gap with that may be too wide. The ground state's two gaps alone don't show whether spin–orbit coupling has inverted the bands.", "r²SCAN can give a metal moments that are too large, or that the real one lacks, and can choose the wrong order."], "caution": "Some of these results are doubtful; see the notes after them.", "structure": {"cell": {"a": 5.27, "c": 10.056}, "sites": [["Eu", "2b", 0, 0, 0], ["Cr", "2c", "1/3", "2/3", 0.25], ["Po", "2d", "2/3", "1/3", 0.25], ["O", "12i", -0.0196, 0.354, 0.6407]], "relaxed_in": "r²SCAN", "starting_structure": "a guess, made by putting other elements into another crystal's structure, with its cell estimated from like compounds, by learned potentials and a fit to DFT's volumes"}, "values": {"sites": {"Eu": {"Vzz_1e21_V_per_m2": null}, "Cr": {"Vzz_1e21_V_per_m2": 0.79, "asymmetry": 0.19, "isotope": "53Cr", "quadrupole_coupling_size_MHz": 2.86, "highest_NQR_line_MHz": 1.44}, "Po": {"Vzz_1e21_V_per_m2": 11.2, "asymmetry": 0.67}, "O": {"Vzz_1e21_V_per_m2": 10.1, "asymmetry": 0.7, "Vzz_axis": "towards a neighbouring Po", "isotope": "17O", "quadrupole_coupling_size_MHz": 6.28, "highest_NQR_line_MHz": 1.75}}}, "ground_state": {"method": "r²SCAN", "program": "dft", "energy_above_hull_meV_per_atom": 178, "magnetic_order": "antiferromagnetic"}, "notes_on_the_results": {"notes": ["In 10²¹ V/m², Vzz comes out as −5.44 (asymmetry 0.71) at Eu. That isn't given as a value, since the f shell isn't half full, and this calculation can't be relied on for which of its orbitals are filled.", "By Löwdin's projections, O's p orbital along the axis of Vzz holds 1.47 electrons, and the two across it 1.75 each on average. These counts move charge from anions to cations, so they compare only between sites with like neighbours, and to about 0.03 electron. In our tests such counts followed large changes of a gradient, but not always those of about 10%.", "At Cr and Po, a coarser mesh of k-points may change the gradient by up to a quarter, or by 0.04 × 10²¹ V/m² where it is small.", "The gradients are those of the magnetic state, whose order, uneven filling of the orbitals or slight distortion can give a site a gradient or an asymmetry that the structure's symmetry forbids. Where it makes a site's atoms differ, the largest is given. Vzz runs from +9.1 to +10.1 at O. An NQR line leaves out the hyperfine field of that order, which would split it.", "The remaining notes are on the crystal's structure and ground state.", "Its Eu has a moment of about 6 μB, which marks it as trivalent, or nearly so. The real trivalent ion has no moment in its ground state, since its orbital moment, which is left out here, cancels its spin. r²SCAN also puts its one empty majority-spin 4f level at or just above the Fermi level, which closes any real gap or makes it far too narrow.", "In its magnetic order, a distortion strains the crystal by up to 0.5% and shifts atoms by up to 0.03 Å, which is averaged out in the structure that is given.", "r²SCAN puts europium's filled 4f states too high, which often closes a gap. In that functional the crystal's electrons nearly fill whole bands, so the real one may well be a semiconductor."]}, "run_times": {"this_property": ["r²SCAN single point with electric field gradients, 2 runs (36 atoms, spin-polarised): 4.1 min (96 k-points) and 7.0 min (224 k-points) on 16 vCPUs (Intel Xeon).", "r²SCAN single point (36 atoms, 180 k-points, spin-polarised): 12 min on 16 vCPUs (Intel Xeon).", "Together these used 6.3 vCPU-hours."]}}